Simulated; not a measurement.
{"formula": "WMoS4", "space_group": "Cmm2", "property": "point defect", "of": {"defect": "S on Mo's site"}, "method": {"name": "r²SCAN+rVV10 supercell at one k-point, searched from several starting structures in PBEsol, corrected for its size, and set against HSE06's band edges", "program": "VASP 6.6.1, with our DFT code for the band edges and the permittivity, and pydefect 0.10.1 for the correction", "known_error": "This sort of defect wasn't checked systematically, but donors' levels deeper than 0.1 eV were 0.4 eV from measured ones on average, and anion vacancies' 0.6 eV; formation energies were 0.5 eV off for Schottky and Frenkel pairs, nearly all in halides, and a like calculation of neutral oxygen vacancies was 0.8 eV off."}, "notes": ["Charges from +2 to −2 were calculated, in a supercell of 48 atoms whose images lie 9.6 Å apart. There, at one mean-value k-point, away from Γ, VASP relaxed 17 defect structures with PBEsol, and then, with r²SCAN+rVV10, the best at each charge that the defect held. A relaxation stops, often at its first step in the second functional, once it is predicted to gain under 4 meV more in the first or 8 meV in the second, and that gain is counted. One that runs out of steps may have up to 50 meV left. The size correction (after Kumagai and Oba) uses a static permittivity of 5.3 to 14.0 by axis."], "caution": "Some of these results are doubtful; see the notes after them.", "values": {"host_band_gap_eV": 1.53, "stable_charges": [0, -1, -2], "transition_levels": [{"charges": "0/-1", "above_valence_band_eV": 0.78, "below_conduction_band_eV": 0.76}, {"charges": "-1/-2", "above_valence_band_eV": 1.3, "below_conduction_band_eV": 0.23}], "formation_energy_with_fermi_level_at_valence_band_top_eV": {"+1": 3.37, "0": 3.09, "-1": 3.87, "-2": 5.17}, "formation_energy_with_fermi_level_in_mid_gap_eV": 3.09, "growth_for_these_energies": {"favours_the_defect": "most", "chemical_potentials_from_elements_at_0_K_eV": {"S": 0.0, "Mo": -2.97}, "in_equilibrium_with": ["elemental S", "solid WS₂ from the Materials Project"]}, "opposite_growth": {"chemical_potentials_from_elements_at_0_K_eV": {"S": -1.38, "Mo": -0.23}, "in_equilibrium_with": ["elemental W", "solid MoS₂ from the Materials Project"], "adds_to_formation_energy_eV": 4.12}, "unpaired_electrons": {"0": 0, "-1": 1, "-2": 0}, "capture_of_a_carrier": {"charge_before": -1, "captures": "hole", "zero_phonon_line_eV": 0.78, "relaxation_energy_eV": 0.1, "mean_phonon_energy_meV": 21, "huang_rhys_factor": null, "classical_barrier_to_nonradiative_capture_eV": 1.19, "emission_peak_if_radiative_eV": 0.68, "emission_width_at_300_K_eV": 0.17}}, "structure": {"cell": {"a": 3.179, "b": 12.644, "c": 5.488}, "sites": [["W", "2a", 0, 0, 0], ["Mo", "2b", 0, 0.5, 0.4978], ["S", "4e", 0, 0.1233, 0.3318], ["S", "4e", 0, 0.3769, 0.833]], "relaxed_in": "r²SCAN+rVV10", "starting_structure": "a calculated one from the Open Quantum Materials Database"}, "ground_state": {"method": "r²SCAN+rVV10", "program": "our DFT code", "energy_above_hull_meV_per_atom": 3, "magnetic_order": "none"}, "notes_on_the_results": {"notes": ["Aligned by the mean electrostatic potential, HSE06's valence-band top lies 0.26 eV below r²SCAN+rVV10's, and its conduction-band bottom 0.19 eV above r²SCAN+rVV10's, whose gap is 1.08 eV with the supercell's settings. These values leave out spin–orbit coupling, which narrows the ground state's gap by 0.05 eV. Unless it is said below, a deep level stays put while those edges move, so its depth changes by that edge's shift.", "No positive state was found to be stable in the gap (though the crossing (+1/0) lies only 0.27 eV inside the valence band).", "At a charge of 0, it has 4 S at 2.29 to 2.32 Å, 1 Mo at 2.61 Å and 1 W at 2.62 Å, where Mo had 6 S at 2.41 Å (of which 2 S are now 3.09 Å away), and lies 0.8 Å off the site. At a charge of −1, with one unpaired electron and 63% of the atoms' spin on two Mo, it has 4 S at 2.29 to 2.33 Å and 2 W at 2.63 Å, where Mo had 6 S at 2.41 Å (of which 2 S are now 3.01 to 3.07 Å away), and lies 0.7 Å off the site. At a charge of −2, it has 4 S at 2.29 to 2.34 Å and 2 W at 2.64 Å, where Mo had 6 S at 2.41 Å (of which 2 S are now 2.99 to 3.07 Å away), and lies 0.7 Å off the site.", "These energies put the crystal 3 meV per atom above its competing phases of other formulas, which is within the functional's error, so it is taken as level with them, which narrows the chemical potentials' range or fixes them.", "At a charge of −1 the defect can capture a hole from the valence-band top, which frees 0.78 eV. The atoms then move, by 7.3 amu^½ Å in mass-weighted distance, and give 0.10 eV to phonons, so the emission peaks at 0.68 eV. By the forces that set off that motion, the phonons' mean energy is 21 meV, and so the Huang–Rhys factor is 4.6. That makes the band 0.11 eV wide at half its height in the cold, and 0.17 eV at 300 K. The two states' parabolas cross 1.2 eV up, which is the classical barrier to capture without light. Any error in HSE06's gap passes into these energies. Stiff modes rule the phonons' mean energy, and far softer ones the atoms' motion, so that Huang–Rhys factor can't be trusted. In our tests in GaN, this method's emission peaks were 0.15 to 0.9 eV too low.", "That near the conduction-band bottom, and at so high a charge, (−1/−2) may not lie in the gap at all, given the error of the correction for the cell's size.", "These numbers aren't settled, and are only for information. With the Fermi level at the valence-band top, the formation energy came out at 4.10 eV at a charge of +2.", "At a charge of +1, where it isn't stable, the last carriers may be the band's own, which only so small a cell holds near the defect. Only the nearest neighbours are listed, so longer bonds may be left out.", "The remaining notes are on the crystal's structure and ground state.", "At its size, the gap in r²SCAN+rVV10 is typically 20 to 40% too narrow, by our tests, and can be under half the real one."]}, "run_times": {"this_property": ["Our DFT code, r²SCAN single point, 2 runs (6 atoms): 5 s (120 k-points) and 9 s (360 k-points) on 4 vCPUs (AMD EPYC).", "Our DFT code, r²SCAN single point with band energies, 4 runs (6 atoms): from 6 s (120 k-points, bands at 35 k-points) to 8 s (162 k-points, bands at 4 k-points) on 4 vCPUs (AMD EPYC), summing to 30 s.", "Our DFT code, HSE06 single point with band energies (6 atoms, 162 k-points, bands at 3 k-points): 60 s on 16 vCPUs (AMD EPYC).", "Our DFT code, r²SCAN DFPT Γ-point phonons, permittivity and Born charges with their ground state (6 atoms, 160 k-points, further k-points of its own for the field's response): 25 s on 16 vCPUs (AMD EPYC).", "pydefect, finite-size charge corrections, 17 runs: 2 to 3 s each on 4 vCPUs (AMD EPYC), summing to 47 s.", "Its runs, timed or not, include those on the perfect crystal, and any on an element, but not those behind its hull of competing phases."]}}